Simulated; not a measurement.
{"formula": "AgNiTe4", "space_group": "P2/m", "property": "optical response and colour of a metal", "method": {"name": "r²SCAN+rVV10", "program": "dft", "known_error": "In our tests on 21 metals, its reflectance near 633 nm missed the measured one by 4 percentage points in the median, but by 19 to 28 in copper, TiN and AuAl₂, and in an earlier test by 38 in VN."}, "notes": ["The spectrum is that of independent particles, without local fields or spin–orbit coupling. The free electrons' damping isn't calculated, but taken as 0.1 eV. The transitions between bands are smeared by 0.1 eV, and their lifetimes, which would smooth peaks and dips, are left out.", "A reflectance is a flat surface's at normal incidence, and the colour is that of its mirror reflection in daylight. They and ε are means over polarisations. The film is free-standing and has that mean ε, and the sunlight is AM1.5G. The sphere is far smaller than the wavelength, and a value for a range is a mean over photon energy.", "The lowest plasmon is taken as the first energy at which ε₁ rises through zero with an ε₂ under 2, or under 5 if that zero is sharp. The strongest peak of energy loss can lie far higher. Over 8 eV ε₁ often grazes zero, so the plasmon can be many eV wide, and another zero could have counted. Its energy hasn't been tested against measurement."], "values": {"unscreened_plasma_energy_of_free_electrons_eV": 4.59, "least_unscreened_plasma_energy_over_polarisations_eV": 3.58, "polarisation_of_plasmon_and_onset": "in the direction in which the crystal conducts best", "lowest_plasmon_eV": 17.12, "interband_onset_eV": null, "reflectance_percent": {"450 nm": 65, "550 nm": 70, "633 nm": 74, "650 nm": 74}, "permittivity_at_633_nm": {"ε1": -17, "ε2": 20}, "interband_ε2": {"0.5 eV": 94, "0.75 eV": 74, "1 eV": 45, "1.25 eV": 35, "1.5 eV": 35, "2 eV": 19, "3 eV": 9.1, "5 eV": 4.5}, "plasmonic_quality_−ε1/ε2_at_633_nm": 0.83, "colour_CIELAB": {"L*": 87, "a*": 1, "b*": 4, "C*": 4}, "sunlight_absorbed_by_an_opaque_piece_percent": 29, "daylight_through_a_10_nm_film_percent": 24, "width_of_hyperbolic_range_eV": 0.0, "absorption_of_a_small_sphere_in_water_um2_per_um3": {"400 to 700 nm": 18, "700 to 1350 nm": 3.1}, "mean_interband_ε2_from_800_to_2500_nm": 54}, "structure": {"cell": {"a": 5.104, "b": 3.983, "c": 7.264, "beta": 91.77}, "sites": [["Ag", "1a", 0, 0, 0], ["Ni", "1f", 0, 0.5, 0.5], ["Te", "2m", 0.2716, 0, 0.3687], ["Te", "2n", 0.2645, 0.5, 0.807]], "relaxed_in": "r²SCAN+rVV10", "starting_structure": "a calculated one from the Alexandria database"}, "ground_state": {"method": "r²SCAN+rVV10", "program": "dft", "energy_above_hull_meV_per_atom": 45, "magnetic_order": "none"}, "notes_on_the_results": {"notes": ["The free electrons' plasma energy is 4.59 eV (5.1 at 31° from a, 4.9 along b and 3.6 at 33° from c). The plasmon is given for light polarised in the direction in which the crystal conducts best. With the transitions between bands, the lowest plasmon lies at 17.12 eV, where that polarisation's ε₁ rises through zero and ε₂, with the free electrons' part, is 0.54.", "Up to 8 eV, the mean ε₂ of the transitions between bands has a local peak of 5.7 at 6.2 eV. For light polarised in the direction in which the crystal conducts best, the ε₂ of the transitions between bands is already over 1 at 0.3 eV, the lowest energy that is looked at, so no onset is given. A clear window, in which it stays under 1 just above the plasmon, is looked for only where the plasmon lies under 5 eV.", "At 633 nm, depending on the polarisation, the reflectance runs from 70 to 77%, a contrast of 7 points.", "Between 0.5 and 5 eV, a small sphere of it in water absorbs with its most prominent peak at 4.68 eV, where its cross-section for each volume is 94 μm² per μm³ and ε is −3.1 + 3.1i for the polarisation that absorbs most. The sphere's plasmon needs ε₁ near −3.5 and a small ε₂.", "From 4.35 eV to 6.28 eV, ε₁ is negative for one polarisation and positive for another, and that is the widest of several such stretches. But to count as hyperbolic it has to be larger in size than ε₂ in both, and no such range is 0.05 eV wide. Within that stretch it comes nearest at 5.43 eV, where ε is −1.1 + 3.4i at 9° from a and 1.4 + 4.3i along b."]}, "run_times": {"this_property": ["r²SCAN+rVV10 single point with independent-particle optics (6 atoms, 420 k-points, 210-point k-mesh for the optics, 99 bands, k·p interpolation between the k-points): 99 s on 4 vCPUs (AMD EPYC)."]}}